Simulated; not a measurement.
{"formula": "AgZn4Ga5", "space_group": "C2/m", "property": "Bader charges", "method": {"name": "r²SCAN, with Bader's analysis of the density", "program": "our DFT code", "known_error": "In our tests on over 100 crystals, our DFT code's and VASP's mean charges of an element differed by 0.01 e in the median, and by about 0.3 e at most, in perchlorates, where our DFT code's match a calculation with all the electrons."}, "notes": ["A Bader charge is not an oxidation state: in a salt it's usually smaller, and in an alloy it also counts how the atoms share the space.", "Our own script averages the atoms' charges, and gives any maximum of the density on a bond between two like atoms of a non-metal or metalloid to those atoms.", "Electrons between the atoms, as in an electride, count as an atom's unless the density has a maximum there."], "structure": {"cell": {"a": 13.946, "b": 2.908, "c": 8.253, "beta": 92.17}, "sites": [["Ag", "2a", 0, 0, 0], ["Zn", "4i", 0.1915, 0, 0.0848], ["Zn", "4i", 0.4227, 0, 0.7303], ["Ga", "2c", 0, 0, 0.5], ["Ga", "4i", 0.2411, 0, 0.6356], ["Ga", "4i", 0.386, 0, 0.2044]], "relaxed_in": "r²SCAN", "starting_structure": "a calculated one from the Alexandria database"}, "values": {"mean_charges_e": {"Ag": -0.27, "Zn": 0.05, "Ga": 0.02}, "mean_basin_volumes_Å3": {"Ag": 17.8, "Zn": 15.0, "Ga": 17.9}}, "ground_state": {"method": "r²SCAN", "program": "our DFT code", "energy_above_hull_meV_per_atom": 93, "magnetic_order": "none"}, "run_times": {"this_property": ["Our DFT code, r²SCAN single point with Bader charges (10 atoms, 540 k-points): 18 s on 16 vCPUs (AMD EPYC)."]}}